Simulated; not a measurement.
{"property": "capture of carriers at a defect's level", "host": "tetragonal SrTiO₃", "formula": "SrTiO3", "space_group": "I4/mcm", "defect": "W on a site of Ti", "symbol": "W_Ti", "level": "(+2/+1)", "series": ["Capture at the levels of W_Ti in tetragonal SrTiO₃", "Capture at the (+2/+1) level of W_Ti in tetragonal SrTiO₃, alone and with a neighbouring defect", "Capture at the (+2/+1) level of defects on a site of Ti in tetragonal SrTiO₃", "Capture at the (+2/+1) level of W on a cation's site, in several hosts"], "method": "Every value is calculated by DFT, and not measured, in our plane-wave PAW DFT code. Each is under its method's name: the screened hybrid HSE06; DD-r²SCAN, which is r²SCAN with a share of 1/ε∞ = 0.177 of unscreened exact exchange; the middle-range hybrid HISS; or plain r²SCAN, whose gap is too narrow. The cell has 130 sites, on r²SCAN's lattice, with one mean-value k-point and smooth cutoffs centred on 510 eV (HSE06 and HISS) and 540 eV (DD-r²SCAN and r²SCAN). Each charge's start came from a search of many sites, shapes and spins in r²SCAN and HSE06. HSE06 relaxed those starts. To find two states that a downhill path joins, one charge's structure is then given the other charge and relaxed. Each method relaxed both states at those spins, and followed each along the line through the minima, with closed shells kept unpolarised. Lower electronic states were searched for at both minima's structures, and not at the other points. The points take a looser SCF tolerance than the default, which moved a test's energy by under 0.2 meV. Where the carrier leaves its orbital on the defect, the difference of the two curves is extended as a straight line. Levels have Kumagai and Oba's correction (Phys. Rev. B 89, 195205), and count from that method's own band edges. The ions beyond the cell are added, as a second vibration that a point charge displaces, to the relaxation energies, Huang–Rhys factors, light, barriers and cross-sections. Cross-sections follow Alkauskas, Yan and Van de Walle (Phys. Rev. B 90, 075202), on each method's anharmonic curves. All take HSE06's electron–phonon coupling with the bands within 26 meV of the edge, uncorrected for the cell's charge, and a point charge's Sommerfeld factor at HSE06's harmonic mean mass. That analysis is by our own code. There is no spin–orbit coupling, dispersion term, vibrational entropy or narrowing of the gap by vibrations.", "lab_check": {"result": "This kind missed most of the marks that were set before it was compared with measurements. Only its levels passed. The figures are HSE06's, mostly for Si, Ge and GaN, and no gate oxide or silicon nitride was checked.", "levels": "Passed in HSE06 and DD-r²SCAN, and missed in the other two. 55 of 57 were found, and missed by 0.13 eV on average (10% of the gap), and by up to 0.67. DD-r²SCAN's missed by 0.13, HISS's by 0.18 and r²SCAN's by 0.28. Differences within a host missed by 0.14 eV, which is 90% of their mean size, though those over 0.2 eV had the right sign in 93% of pairs. The only three in oxides (Ga₂O₃ and ZnO) were all about 0.4 eV too shallow (34 to 71% of their depth). HSE06's gaps of GaN and AlN are 8% too narrow, and the other hybrids' 5 to 16% too wide. Oxides' gaps may be further off.", "relaxation_energies": "Missed. 20 were too large by 0.17 eV on average (53% of the measured mean), as an offset and not a factor, and the other hybrids' were larger still. In GaN about 0.07 eV of that comes from how the measured ones are defined. Changes within a host were good to 28%, and those over 0.1 eV had the right sign in 96% of pairs. Ten phonon energies were 37% too low, largely as they leave out the ions beyond the cell.", "light": "Missed. All 16 energies were too low, by 0.45 eV on average (17%; DD-r²SCAN's missed by 12% and HISS's by 11%) and by up to 1.3 in ZnO, though changes over 0.2 eV within a host all had the right sign. Ten widths in GaN were within 11% on average, but their order was unreliable.", "cross_sections": "Missed badly. 30 of 44 got a value. The 16 that release under three times their relaxation energy were off by a median factor of 10, and by up to 10⁵. The other 14 were off by a median factor of about 6,000, and by up to 10¹⁰ or more, nearly all too low, as were all 7 at attractive centres.", "barriers": "Missed. The cross-sections' own had a value for only 11, which missed by 0.02 eV on average, or as much as their size. Of the 16 classical barriers on the curves, 8 were under 0.1 eV, and the rest were 0.12 to 2.3 eV. So a high barrier or a small cross-section here doesn't show that the real capture is slow."}, "known_error": "A random sample, of 69 levels of 25 defects, was repeated in HSE06 in a cell about twice as large, at one k-point. In gaps over 2 eV the levels moved by 0.3% of the gap on average, the relaxation energies by 1.5% of their mean and the barriers by 5% of theirs. In narrower gaps those were 1.3%, 7% and 27%, the last mostly in a few cases. Cross-sections typically moved under twofold, but at worst by over 10⁵ (in Ge). By the later, fuller set of those repeats, about one in nine distances between the minima, and one in seven Huang–Rhys factors, moved by 10% or more. Searching 26 crossings in all coordinates changed their barriers by about 20% of their mean, and lowered 5 by over 0.1 eV. In a small cell, VASP's HSE06 repeated 172 sums of the two relaxation energies to 0.3% of their mean in the wider gaps, and to 0.5% in the narrower. In one more it ended in another electronic state, and was 55% higher. A barrier that rests on an extended curve is rough. Searching 47 defects again, with three times the random moves, found a state that was over 0.1 eV lower at 5 of their 154 stable charges (3%), all in oxides.", "definitions": "Q is the mass-weighted distance along the straight line from the higher charge's minimum (x = 0) to the lower's (x = 1). A charge's relaxation energy is its energy at the other's structure above its own minimum. Its phonon energy is from the cell's curvature along Q about that minimum, and its Huang–Rhys factor counts the phonons in its relaxation. A barrier on the curves is the least classical energy at which the two states meet, with the carrier at its band's edge. Tunnelling or a crossing off the line can make a real activation energy far lower, and a repulsive centre's field adds to it. Marcus's is (released − λ)²/4λ, for the mean relaxation energy λ, where the two are within twofold. A capture is inverted if it releases more than the final charge's relaxation energy. Light's energies are vertical ones, between the level and that band's edge. They're given where they lie in the gap and both charges keep the carrier on the defect, and don't show that it glows. A width is at half height, for a Gaussian. It takes one vibration along the line for all those in the cell, and so is narrower than they would give wherever soft and stiff ones both take part. A cross-section is for direct capture by many phonons alone, into one final structure, and is the coefficient over √(3kT/m), with the density-of-states mass. It leaves out capture through excited or hydrogen-like states, other vibrations, Auger capture and light, so a real one can be far larger. The carrier is taken to be in its band, though many oxides trap holes by themselves. A host's atom between the sites, with an empty site beside it, has sometimes just swung aside by about 1 Å, with its bonds whole. A small v is a vacancy.", "notes_with_values_in_HSE06_unless_they_name_another_method": ["This host has a very soft polar vibration, so its values depend more than most on the cell and the lattice.", "Some of these results are doubtful; see the notes after them."], "band_gap_eV": {"HSE06": 3.35, "DD-r²SCAN": 3.75, "HISS": 4.06, "r²SCAN": 2.3}, "level_above_valence_band_eV": {"HSE06": 3.3, "DD-r²SCAN": 3.46, "HISS": 3.69, "r²SCAN": 2.41}, "distance_between_the_minima_u½Å": {"HSE06": 1.51, "DD-r²SCAN": 2.23, "HISS": 1.49, "r²SCAN": 2.16}, "longest_move_of_an_atom_Å": {"HSE06": 0.08, "DD-r²SCAN": 0.1, "HISS": 0.08, "r²SCAN": 0.09}, "part_of_each_relaxation_energy_from_ions_beyond_the_cell_eV": 0.31, "states": [{"charge": 2, "net_spin_μB": 0, "structure_in_HSE06": "One W lies on a 6-fold site of Ti, with 6 O at 1.89 to 1.92 Å.", "relaxation_energy_eV": {"HSE06": 0.84, "DD-r²SCAN": 0.87, "HISS": 1.07, "r²SCAN": 0.37}, "phonon_energy_meV": {"HSE06": 44, "DD-r²SCAN": 30, "HISS": 54, "r²SCAN": 13}, "Huang_Rhys_factor": {"HSE06": 15.0, "DD-r²SCAN": 22.0, "HISS": 18.0, "r²SCAN": 7.6}}, {"charge": 1, "net_spin_μB": 1, "structure_in_HSE06": "One W lies on a 6-fold site of Ti, with 6 O at 1.88 to 1.98 Å.", "relaxation_is_a_rough_one_from_an_extended_curve_in": "HSE06, DD-r²SCAN and HISS", "relaxation_energy_eV": {"HSE06": 0.56, "DD-r²SCAN": 0.57, "HISS": 0.89, "r²SCAN": 0.37}, "phonon_energy_meV": {"HSE06": 38, "DD-r²SCAN": 27, "HISS": 53, "r²SCAN": 8}, "Huang_Rhys_factor": {"HSE06": 9.9, "DD-r²SCAN": 13.0, "HISS": 14.0, "r²SCAN": 10.0}}], "electron_capture": {"reaction": "W_Ti(+2) + e⁻ → W_Ti(+1)", "centre": "attractive", "energy_released_eV": {"HSE06": 0.06, "DD-r²SCAN": 0.29, "HISS": 0.37, "r²SCAN": -0.11}, "barrier_rests_on_an_extended_curve_in": "DD-r²SCAN", "barrier_on_the_curves_eV": {"DD-r²SCAN": 0.04, "HISS": 0.09}, "Marcus's_barrier_eV": {"HSE06": 0.15, "DD-r²SCAN": 0.06, "HISS": 0.09, "r²SCAN": 0.15}, "absorbed_light_that_frees_the_carrier_eV": {"HSE06": 0.89, "DD-r²SCAN": 1.16, "HISS": 1.44, "r²SCAN": 0.26}, "doubts_on_the_cross_section": "An attractive centre often captures much faster through its hydrogen-like states. A value over 4.1e-14 cm² passes what s-wave scattering allows at 300 K, so it only shows that the capture is very fast.", "direct_multiphonon_cross_section_at_300_K_cm²": {"HSE06": 8.5e-16, "DD-r²SCAN": 7.3e-14, "HISS": 4.1e-15, "r²SCAN": 5.6e-16}, "its_range_among_the_hybrids_in_decades": 1.9, "in_HSE06": {"coupling_eV_per_u½Å": 0.11, "coupling_taken_at": "W_Ti(+1)", "Sommerfeld_factor_at_300_K": 1.4, "coefficient_at_300_K_cm³_per_s": 9.8e-09, "cross_section_cm²": {"150 K": 2.4e-16, "450 K": 1.8e-15}, "its_activation_energy_near_300_K_eV": 0.05}}, "hole_capture": {"reaction": "W_Ti(+1) + h⁺ → W_Ti(+2)", "centre": "repulsive", "energy_released_eV": {"HSE06": 3.3, "DD-r²SCAN": 3.46, "HISS": 3.69, "r²SCAN": 2.41}, "barrier_rests_on_an_extended_curve_in": "r²SCAN", "barrier_on_the_curves_eV": {"r²SCAN": "over 2.5"}, "Marcus's_barrier_eV": {"HSE06": 2.42, "DD-r²SCAN": "over 2.5", "HISS": 1.88, "r²SCAN": "over 2.5"}, "emitted_light_eV": {"HSE06": 2.46, "DD-r²SCAN": 2.6, "HISS": 2.62, "r²SCAN": 2.04}, "its_width_at_0_K_eV": {"HSE06": 0.55, "DD-r²SCAN": 0.52, "HISS": 0.62, "r²SCAN": 0.4}, "doubts_on_the_cross_section": "In HSE06 the capture releases over three times its relaxation energy, where one vibration gives far too little, and other routes usually take over.", "direct_multiphonon_cross_section_at_300_K_cm²": {"HSE06": "under 1e-24", "DD-r²SCAN": "under 1e-24", "HISS": "under 1e-24", "r²SCAN": "under 1e-24"}, "in_HSE06": {"coupling_eV_per_u½Å": 0.011, "coupling_taken_at": "W_Ti(+1)", "Sommerfeld_factor_at_300_K": 0.77}}, "agreement_between_methods": {"the_level_lies": {"in the gap's upper half": "HSE06, DD-r²SCAN and HISS", "outside the gap": "r²SCAN"}, "the_lower_barrier_on_the_curves_is": {"the electron's": "HSE06, DD-r²SCAN, HISS and r²SCAN"}, "the_electron's_capture_is": {"not inverted": "HSE06, DD-r²SCAN, HISS and r²SCAN"}, "the_hole's_capture_is": {"inverted": "HSE06, DD-r²SCAN, HISS and r²SCAN"}, "range_of_λ_among_the_hybrids_as_percent_of_its_mean": 35}, "atoms_in_HSE06": {"orbital_that_takes_the_carrier": "By Löwdin's projections at x = 0.5 and one k-point, which can make like atoms differ, it has 32% on W1 (mostly d), 9% on Ti2 (mostly d), 8% on Ti1 (mostly d) and 6% on Ti3 (mostly d), and 7% on the half of the atoms that is furthest from the defect.", "bonds_and_near_distances_that_change_most_Å_from_+2_to_+1": ["O6–Ti2 2.060 → 1.936", "Ti4–O1 2.130 → 2.012", "Ti3–O2 2.112 → 1.996", "Ti1–O5 2.057 → 1.947", "Ti2–O7 1.888 → 1.979", "O7–Ti7 1.978 → 1.904"], "columns": "atom | place at x = 0, in Å from the defect's middle | move to x = 1, in Å | moments at x = 0 and 1, in μB | Bader charges likewise", "nearest_atoms": ["W1 | 0.00 0.00 0.00 | 0.00 0.00 -0.01 | 0.00 0.53 | 3.22 2.94", "O1 | -0.03 -0.08 -1.89 | 0.03 0.02 -0.07 | 0.00 0.04 | -1.30 -1.34", "O2 | 1.28 1.39 -0.03 | 0.04 0.06 -0.01 | 0.00 0.04 | -1.30 -1.33", "O3 | 1.38 -1.30 0.06 | 0.00 0.02 0.01 | 0.00 -0.01 | -1.31 -1.31", "O4 | -1.42 1.29 -0.02 | 0.00 -0.02 0.00 | 0.00 -0.01 | -1.32 -1.32", "O5 | -1.31 -1.40 0.08 | -0.02 -0.06 -0.05 | 0.00 0.03 | -1.32 -1.33", "O6 | -0.01 0.07 1.92 | -0.01 0.00 0.06 | 0.00 0.02 | -1.32 -1.33", "Sr1 | -2.77 0.00 1.96 | 0.00 0.00 0.01 | 0.00 0.01 | 1.65 1.64", "Sr2 | 0.02 2.81 1.96 | 0.00 0.00 0.00 | 0.00 0.01 | 1.65 1.64", "Sr3 | 0.03 -2.81 1.97 | 0.00 0.01 0.00 | 0.00 0.01 | 1.65 1.64", "Sr4 | -2.77 0.01 -2.02 | 0.01 -0.01 0.00 | 0.00 0.00 | 1.65 1.64", "Sr5 | 2.83 -0.01 1.97 | 0.00 0.01 0.00 | 0.00 0.00 | 1.65 1.64", "Sr6 | 0.03 -2.81 -2.01 | 0.00 0.01 0.00 | 0.00 0.01 | 1.65 1.64", "Sr7 | 0.02 2.81 -2.02 | 0.00 -0.01 0.00 | 0.00 0.01 | 1.65 1.64", "Ti1 | -2.77 -2.84 -0.06 | 0.04 0.03 0.01 | 0.00 0.06 | 2.41 2.40", "Ti2 | 0.04 -0.02 3.98 | 0.01 0.02 -0.07 | 0.00 0.06 | 2.42 2.40", "Ti3 | 2.83 2.83 -0.05 | -0.04 -0.03 0.00 | 0.00 0.04 | 2.40 2.40", "Ti4 | 0.06 0.01 -4.01 | -0.01 -0.01 0.04 | 0.00 0.04 | 2.40 2.40", "Ti5 | -2.71 -2.77 3.85 | 0.00 0.01 0.01 | 0.00 0.02 | 2.41 2.40", "Ti6 | 2.78 2.71 3.85 | 0.02 0.03 0.01 | 0.00 0.02 | 2.42 2.40", "Ti7 | 0.06 0.01 7.84 | 0.00 0.00 -0.05 | 0.00 0.00 | 2.42 2.41", "O7 | -0.03 -0.06 5.87 | 0.02 0.00 0.02 | 0.00 0.00 | -1.33 -1.34"]}, "curves_in_HSE06": {"columns": "x | Q in u½Å | the cell's energy in eV above its own minimum, of W_Ti(+2) | of W_Ti(+1). Brackets mark a point that the curve leaves out, as one charge's electrons are changing their state there or before it, and a dash one that wasn't obtained.", "points": ["-2.12 | -3.20 | 2.623 | –", "-1.59 | -2.40 | 1.417 | –", "-1.06 | -1.60 | 0.611 | (0.868)", "-0.52 | -0.78 | 0.142 | (0.405)", "0.00 | 0.00 | 0.000 | (0.208)", "0.25 | 0.38 | 0.033 | 0.146", "0.50 | 0.75 | 0.131 | 0.079", "0.75 | 1.13 | 0.294 | 0.022", "1.00 | 1.51 | 0.524 | 0.000", "1.64 | 2.48 | 1.441 | 0.193", "2.11 | 3.18 | 2.432 | 0.629", "2.60 | 3.92 | 3.825 | 1.429", "3.08 | 4.65 | 5.610 | 2.636"]}, "host_crystal": {"primitive_cell_Å": ["-5.5178 0.0000 0.0000", "0.0000 -5.5178 0.0000", "2.7589 2.7589 3.9129"], "supercell_matrix": [[-2, 1, 0], [-1, -1, 1], [2, 1, 3]], "nearest_image_Å": 12.3, "means_over_directions_in_r²SCAN": {"optical_permittivity": 5.65, "static_permittivity": 335.0, "mean_longitudinal_optical_phonon_meV": 91}, "masses_of_one_band_and_valley_in_HSE06": {"electron": {"density_of_states": 1.0, "harmonic_mean": 0.59}, "hole": {"density_of_states": 3.2, "harmonic_mean": 1.2}}}, "notes_on_the_results": {"notes_with_values_in_HSE06_unless_they_name_another_method": ["In r²SCAN the level lies outside the gap, so one of the two charges would give up its carrier to a band.", "In the search for starts, HSE06's perfect cell of this host gained energy by distorting, and a defect's two charges may take unequal parts of that gain."]}, "run_times": ["HSE06 relaxation and search for lower electronic states in our DFT code, 3 runs (130 atoms): 24 to 42 s each on one H100.", "HSE06 in our DFT code: both charges' relaxations, the points of both curves, and the searches for lower electronic states (130 atoms): 198 s on one H100.", "HSE06 relaxation of the perfect supercell, and band edges in the primitive cell, in our DFT code (130 atoms): 22 s on one H100.", "HSE06 electron–phonon couplings with the band edges in our DFT code (130 atoms): 139 s on one H100.", "DD-r²SCAN in our DFT code: both charges' relaxations, the points of both curves, and the searches for lower electronic states (130 atoms): 211 s on one H100.", "DD-r²SCAN relaxation of the perfect supercell, and band edges in the primitive cell, in our DFT code (130 atoms): 32 s on one H100.", "HISS in our DFT code: both charges' relaxations, the points of both curves, and the searches for lower electronic states (130 atoms): 285 s on one H100.", "HISS relaxation of the perfect supercell, and band edges in the primitive cell, in our DFT code (130 atoms): 38 s on one H100.", "r²SCAN in our DFT code: both charges' relaxations, the points of both curves, and the searches for lower electronic states (130 atoms): 1,003 s on 32 vCPUs (AMD EPYC 9755).", "r²SCAN relaxation of the perfect supercell, and band edges in the primitive cell, in our DFT code (130 atoms): 18 s on 32 vCPUs (Intel Xeon)."]}